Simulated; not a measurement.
{"formula": "NiPd5Pt2", "space_group": "I4/mmm", "property": "magnetic ground state among collinear orders", "method": {"name": "r²SCAN", "program": "dft", "known_error": "On metals of V to Ni other than oxides and halides in our tests, it told rightly whether a magnet has a net moment or is an antiferromagnet in 82 of 96, made strong magnets' net moments 14% too large on average, and gave moments to 13 of 22 that have no magnetic order. Its competing phases and elements may have used any of our builds. Put on one zero, their energies agreed within 0.13 meV per atom in nine of ten, but about one magnetic run in fifty ended in another state."}, "notes": ["The moments are spins alone, and a site's is that within a sphere whose radius is about 0.4 of its atom's shortest bond.", "A label such as Pd1 counts that element's sites, in the structure's order.", "The values with spin–orbit coupling rest on a further run, with no atom moved and the spins started along c. All the others leave it out.", "Moments that are too large can reverse the polarisation's sign, as they do in iron.", "In our tests r²SCAN made most magnetic metals' net moments too large, a few by over half. A weak moment can be several times too large, and even a large one may not be real."], "caution": "Some of these results are doubtful; see the notes after them.", "structure": {"cell": {"a": 3.873, "c": 15.601}, "sites": [["Ni", "2a", 0, 0, 0], ["Pd", "2b", 0, 0, 0.5], ["Pd", "8g", 0, 0.5, 0.1207], ["Pt", "4e", 0, 0, 0.2513]], "relaxed_in": "r²SCAN", "starting_structure": "a calculated one from the Alexandria database"}, "values": {"magnetic_order": "ferromagnetic", "kind_of_order_is_decided_in_this_method": true, "net_moment_μB_per_formula_unit": 3.41, "magnetisation_T": 0.34, "site_moments_μB": {"Ni": 1.25, "Pd1": 0.37, "Pd2": 0.36, "Pt": 0.26}, "spin_polarisation_at_fermi_level_percent": -51, "with_spin_orbit": {"sizes_of_spin_moments_μB": {"Ni": 1.24, "Pd": 0.29, "Pt": 0.21}, "net_spin_moment_μB_per_formula_unit": 2.99}, "without_it_on_the_same_k_points": {"sizes_of_spin_moments_μB": {"Ni": 1.24, "Pd": 0.36, "Pt": 0.3}, "net_spin_moment_μB_per_formula_unit": 3.47}, "list_of_orders_from_another_structure_or_filling": [{"order": "parallel spins", "energy_meV_per_magnetic_atom": 0}, {"order": "spins opposed in half of the Ni–Ni pairs at 3.87 Å (no moment on Pd)", "energy_meV_per_magnetic_atom": 10.5}, {"order": "spins opposed in all of the Ni–Ni pairs at 3.87 Å (0.1 μB on Pd)", "energy_meV_per_magnetic_atom": 30}]}, "ground_state": {"method": "r²SCAN", "program": "dft", "energy_above_hull_meV_per_atom": 44}, "notes_on_the_results": {"notes": ["By their coarse meshes of k-points, the list's energies can be several meV off.", "The runs in the list of orders had another structure, spin state or filling of the orbitals than the ground state, so their energies don't measure the coupling of its spins.", "The polarisation is averaged over about 0.1 eV, and is negative since it favours the minority spin.", "This is the lowest state found from 12 collinear starts. The list's distances and energies, per Ni, are from rougher runs with fewer k-points, on the structure to which parallel spins first relaxed. With the two compared states relaxed and with the full k-points, the best other state lies 63 meV per Ni higher. The list leaves out further states, from +31 up.", "Parallel spins gain 68 meV per Ni by a distortion that changes the crystal's symmetry, to which an opposed order led.", "A distortion to a lower symmetry strains the crystal by up to 0.2% and shifts atoms by up to 0.01 Å, which is averaged out in the structure that is given.", "Another order, which lay 30 meV per Ni above parallel spins in the rougher runs, has no final run on this state's structure. So their lead may be smaller."]}}